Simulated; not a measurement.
{"formula": "C10H14N2O6", "space_group": "C2", "property": "electric field gradients and quadrupole couplings", "method": {"name": "r²SCAN+rVV10", "program": "dft", "known_error": "In our tests on 74 crystals, 83 quadrupole couplings of various elements lay typically 10% from the measured ones, and within 25% four times in five, though small ones can be far off."}, "notes": ["The gradients are for atoms at rest. Vzz is the tensor's principal value of largest size. A coupling is the size of eQVzz/h, for the isotope's tabulated quadrupole moment Q (Stone, IAEA, INDC(NDS)-0833, 2021). A site's number counts its element's sites in the structure's order.", "Our tests had no ²H, and no ¹⁴N in a molecule. Where water or a CH₃, NH₃ or NH₄ group turns, a measured coupling is an average, and can be far smaller.", "The remaining notes are on the crystal's structure and ground state.", "In a crystal of molecules, the gap in r²SCAN+rVV10 was typically 35 to 45% narrower than by G₀W₀ in our tests."], "caution": "Some of these results are doubtful; see the notes after them.", "structure": {"cell": {"a": 19.642, "b": 6.779, "c": 8.702, "beta": 113.65}, "sites": [["C", "4c", 0.0051, 0, 0.2461], ["C", "4c", 0.0297, 0.6013, 0.1992], ["C", "4c", 0.0278, 0.6582, 0.7637], ["C", "4c", 0.0794, 0.7439, 0.1817], ["C", "4c", 0.1001, 0.9057, 0.6876], ["C", "4c", 0.109, 0.097, 0.1838], ["C", "4c", 0.1765, 0.7095, 0.5983], ["C", "4c", 0.1775, 0.899, 0.829], ["C", "4c", 0.1878, 0.4918, 0.6376], ["C", "4c", 0.226, 0.8515, 0.7327], ["H", "4c", 0.0389, 0.4469, 0.1856], ["H", "4c", 0.0664, 0.5538, 0.7489], ["H", "4c", 0.076, 0.2001, 0.086], ["H", "4c", 0.0868, 0.0542, 0.6347], ["H", "4c", 0.15, 0.0278, 0.1472], ["H", "4c", 0.1411, 0.4111, 0.5445], ["H", "4c", 0.1357, 0.1758, 0.3024], ["H", "4c", 0.1791, 0.7773, 0.9132], ["H", "4c", 0.1915, 0.3113, 0.8218], ["H", "4c", 0.1844, 0.7355, 0.4827], ["H", "4c", 0.2176, 0.5876, 0.2699], ["H", "4c", 0.2389, 0.4447, 0.6261], ["H", "4c", 0.2376, 0.0471, 0.0257], ["H", "4c", 0.2211, 0.2858, 0.1853], ["O", "4c", 0.0043, 0.1738, 0.7307], ["O", "4c", 0.1009, 0.767, 0.5681], ["O", "4c", 0.1343, 0.7068, 0.1501], ["O", "4c", 0.1914, 0.4542, 0.8023], ["O", "4c", 0.1954, 0.0778, 0.9187], ["O", "4c", 0.2375, 0.0218, 0.6523], ["N", "4c", 0.0403, 0.8511, 0.7402], ["N", "4c", 0.0621, 0.9401, 0.2013]], "relaxed_in": "r²SCAN+rVV10", "starting_structure": "a measured one from the Crystallography Open Database"}, "values": {"sites": {"C1": {"Vzz_1e21_V_per_m2": 1.92, "asymmetry": 0.94}, "C2": {"Vzz_1e21_V_per_m2": 1.16, "asymmetry": 0.95}, "C3": {"Vzz_1e21_V_per_m2": -3.89, "asymmetry": 0.68}, "C4": {"Vzz_1e21_V_per_m2": -3.16, "asymmetry": 0.94}, "C5": {"Vzz_1e21_V_per_m2": -3.74, "asymmetry": 0.79}, "C6": {"Vzz_1e21_V_per_m2": 3.65, "asymmetry": 0.26}, "C7": {"Vzz_1e21_V_per_m2": 4.21, "asymmetry": 0.16}, "C8": {"Vzz_1e21_V_per_m2": 3.29, "asymmetry": 0.37}, "C9": {"Vzz_1e21_V_per_m2": 3.98, "asymmetry": 0.2}, "C10": {"Vzz_1e21_V_per_m2": 3.08, "asymmetry": 0.23}, "H1": {"Vzz_1e21_V_per_m2": 2.95, "asymmetry": 0.07, "isotope": "2H", "quadrupole_coupling_size_MHz": 0.204, "highest_NQR_line_MHz": 0.157}, "H2": {"Vzz_1e21_V_per_m2": 2.73, "asymmetry": 0.07, "isotope": "2H", "quadrupole_coupling_size_MHz": 0.189, "highest_NQR_line_MHz": 0.145}, "H3": {"Vzz_1e21_V_per_m2": 2.74, "asymmetry": 0.08, "isotope": "2H", "quadrupole_coupling_size_MHz": 0.189, "highest_NQR_line_MHz": 0.146}, "H4": {"Vzz_1e21_V_per_m2": 2.53, "asymmetry": 0.02, "isotope": "2H", "quadrupole_coupling_size_MHz": 0.175, "highest_NQR_line_MHz": 0.132}, "H5": {"Vzz_1e21_V_per_m2": 2.77, "asymmetry": 0.07, "isotope": "2H", "quadrupole_coupling_size_MHz": 0.192, "highest_NQR_line_MHz": 0.147}, "H6": {"Vzz_1e21_V_per_m2": 2.63, "asymmetry": 0.08, "isotope": "2H", "quadrupole_coupling_size_MHz": 0.182, "highest_NQR_line_MHz": 0.14}, "H7": {"Vzz_1e21_V_per_m2": 2.73, "asymmetry": 0.08, "isotope": "2H", "quadrupole_coupling_size_MHz": 0.189, "highest_NQR_line_MHz": 0.145}, "H8": {"Vzz_1e21_V_per_m2": 2.55, "asymmetry": 0.05, "isotope": "2H", "quadrupole_coupling_size_MHz": 0.176, "highest_NQR_line_MHz": 0.134}, "H9": {"Vzz_1e21_V_per_m2": 3.28, "asymmetry": 0.15, "isotope": "2H", "quadrupole_coupling_size_MHz": 0.227, "highest_NQR_line_MHz": 0.179}, "H10": {"Vzz_1e21_V_per_m2": 2.67, "asymmetry": 0.06, "isotope": "2H", "quadrupole_coupling_size_MHz": 0.184, "highest_NQR_line_MHz": 0.141}, "H11": {"Vzz_1e21_V_per_m2": 3.46, "asymmetry": 0.17, "isotope": "2H", "quadrupole_coupling_size_MHz": 0.239, "highest_NQR_line_MHz": 0.189}, "H12": {"Vzz_1e21_V_per_m2": 2.65, "asymmetry": 0.05, "isotope": "2H", "quadrupole_coupling_size_MHz": 0.183, "highest_NQR_line_MHz": 0.14}, "H13": {"Vzz_1e21_V_per_m2": 3.0, "asymmetry": 0.2, "isotope": "2H", "quadrupole_coupling_size_MHz": 0.207, "highest_NQR_line_MHz": 0.166}, "H14": {"Vzz_1e21_V_per_m2": 2.68, "asymmetry": 0.07, "isotope": "2H", "quadrupole_coupling_size_MHz": 0.185, "highest_NQR_line_MHz": 0.142}, "O1": {"Vzz_1e21_V_per_m2": -14.0, "asymmetry": 0.4, "isotope": "17O", "quadrupole_coupling_size_MHz": 8.64, "highest_NQR_line_MHz": 2.52}, "O2": {"Vzz_1e21_V_per_m2": 18.5, "asymmetry": 0.98, "isotope": "17O", "quadrupole_coupling_size_MHz": 11.5, "highest_NQR_line_MHz": 3.04}, "O3": {"Vzz_1e21_V_per_m2": -14.4, "asymmetry": 0.47, "isotope": "17O", "quadrupole_coupling_size_MHz": 8.94, "highest_NQR_line_MHz": 2.58}, "O4": {"Vzz_1e21_V_per_m2": -15.8, "asymmetry": 0.94, "isotope": "17O", "quadrupole_coupling_size_MHz": 9.78, "highest_NQR_line_MHz": 2.61}, "O5": {"Vzz_1e21_V_per_m2": -16.1, "asymmetry": 0.92, "isotope": "17O", "quadrupole_coupling_size_MHz": 9.95, "highest_NQR_line_MHz": 2.67}, "O6": {"Vzz_1e21_V_per_m2": -16.4, "asymmetry": 0.98, "isotope": "17O", "quadrupole_coupling_size_MHz": 10.1, "highest_NQR_line_MHz": 2.69}, "N1": {"Vzz_1e21_V_per_m2": -7.09, "asymmetry": 0.06, "Vzz_axis": "at 88° to its shortest bond (to C)", "isotope": "14N", "quadrupole_coupling_size_MHz": 3.51, "highest_NQR_line_MHz": 2.68}, "N2": {"Vzz_1e21_V_per_m2": -7.09, "asymmetry": 0.1, "Vzz_axis": "at 89° to its shortest bond (to C)", "isotope": "14N", "quadrupole_coupling_size_MHz": 3.5, "highest_NQR_line_MHz": 2.71}}}, "ground_state": {"method": "r²SCAN+rVV10", "program": "dft", "energy_above_hull_meV_per_atom": 217, "magnetic_order": "none"}, "notes_on_the_results": {"notes": ["By Löwdin's projections, N1's p orbital along the axis of Vzz holds 1.53 electrons, and the two across it 1.19 each on average; N2's p orbital along the axis of Vzz holds 1.54 electrons, and the two across it 1.19 each on average. These counts move charge from anions to cations, so they compare only between sites with like neighbours, and to about 0.03 electron. In our tests such counts followed large changes of a gradient, but not always those of about 10%.", "Where the asymmetry is near 1, Vzz's sign and axis say little.", "The remaining notes are on the crystal's structure and ground state.", "Its volume ends 6% smaller than in the measured structure from which it began. The calculation leaves out thermal and zero-point expansion."]}, "run_times": {"this_property": ["r²SCAN+rVV10 single point with electric field gradients (64 atoms, 80 k-points): 22 s on 16 vCPUs (AMD EPYC).", "r²SCAN+rVV10 single point (64 atoms, 80 k-points): 69 s on 16 vCPUs (Intel Xeon).", "Together these used 24 vCPU-minutes."]}}